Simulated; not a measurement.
{"formula": "VSe5", "space_group": "Cmcm", "property": "magnetic moments under pressure", "method": {"name": "r²SCAN+rVV10, from cells of slightly less and more volume with the shape and atoms relaxed, at 0 K", "program": "dft", "known_error": "In our tests of r²SCAN on three strongly magnetic metals, the net moment's fall with pressure was within 12% of the measured one in two of them, but three times too small in YFe₂, and in 29 crystals whose d ln m/d ln V was 1 or more, another meta-GGA found no magnetic order in half, and typically differed by a factor of two in the rest."}, "notes": ["Its molecules, chains or layers are only weakly bound to one another, so the modulus, and any slope per GPa, is rough.", "The remaining notes are on the crystal's structure and ground state.", "r²SCAN+rVV10 can give a metal moments that are too large, or that the real one lacks, and can choose the wrong order."], "caution": "The crystal's structure or ground state is in some doubt; see the notes after the results.", "values": {"log_moment_slope_with_log_volume": 0.56, "hydrostatic_bulk_modulus_GPa": 25.8}, "structure": {"cell": {"a": 3.553, "b": 13.451, "c": 11.98}, "sites": [["V", "4c", 0, 0.1847, 0.25], ["Se", "4c", 0, 0.8238, 0.25], ["Se", "8f", 0, 0.2842, 0.0661], ["Se", "8f", 0, 0.4289, 0.6546]], "relaxed_in": "r²SCAN+rVV10", "starting_structure": "a calculated one from the Alexandria database"}, "ground_state": {"method": "r²SCAN+rVV10", "program": "dft", "energy_above_hull_meV_per_atom": 15, "magnetic_order": "antiferromagnetic"}, "notes_on_the_results": {"notes": ["With 2% less and more volume (steps of 0.02 in ln V), and the shape and atoms relaxed, in the same magnetic order, the pressure changes by +0.57 and −0.46 GPa, which is a bulk modulus of 25.8 GPa. Each 1% of volume changes a by 0.12%, b by 0.70% and c by 0.18%.", "The integral of the spin density's size, which is 0.30 μB per atom, changes by −1.18% when squeezed and by +1.07% when stretched, so d ln m/d ln V is 0.56.", "The remaining notes are on the crystal's structure and ground state.", "In its magnetic order, a distortion shifts atoms by up to 0.02 Å, which is averaged out in the structure that is given.", "The ground state's bands, in r²SCAN+rVV10, touch or overlap only slightly, and that functional can close a real gap."]}, "run_times": {"this_property": ["r²SCAN+rVV10 relaxation in a fixed cell, 11 runs (48 atoms, 90 k-points, spin-polarised): from 4.3 min (4 steps) to 12 min (9 steps) on 16 vCPUs (AMD EPYC), summing to 74 min."]}}